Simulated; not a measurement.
{"material": "amorphous SiO₂/largely crystalline HfO₂ with an oxide layer of 50% Al and 50% Na", "family": "dipole layers between amorphous silica and largely crystalline hafnia", "design": {"dopant": "Na", "codopant": "Al", "share": 50}, "added_cations_1e14_per_cm2": {"Al": 3.63, "Na": 3.63}, "method": "Learned potentials made this structure. NEP89 quenched the two films, and PET-MAD relaxed them, and then, with every mass set to 25 u, melted the middle of the stack at 5000 K, held it at 3200 K for 4.5 ps, cooled it to 1400 K in 9 ps and then to 100 K, and relaxed it. r²SCAN at 500 eV (PAW, Γ point, dipole correction) then relaxed it for up to 12 steps, towards 0.12 eV/Å. Atoms tagged 0 stayed where the potentials put them, and those tagged 2 moved as one body. The undoped stacks' and crystalline oxides' values were calculated beforehand in the DFT code, with the same PAW files. A threshold shift is the vacuum step of a blank, which is the same stack with a layer of HfO₂, less this stack's.", "check_against_measurements": "This method missed its check: for six elements, differences between mean shifts were 0.32 V off, where 0.25 was allowed and predicting no change gives 0.44. That supports a large change's direction, and not its size. The other quantities are unchecked. Measured with Al alone, in other stacks: +40 mV for each 10¹⁴/cm² (Suarez-Segovia et al., IEEE Electron Device Letters), and +0.12 V for 0.56 nm of its oxide (Zheng et al., IEEE Transactions on Electron Devices, 2022). No measured shift was compared for Na.", "limits": "There is no silicon channel, gate metal or fixed charge, and the layer was put at the interface by hand. The potentials have no explicit long-range electrostatics. PET-MAD's energies favour large dipoles more than r²SCAN's do, so it probably exaggerates differences between layers. The slab's free faces can set its gap. The melt's height is fixed by an assumed volume for each oxide, which the added thickness mostly repeats.", "note": "This is one small glass. Its step scatters from glass to glass by 0.6 to 1.2 V, depending on the layer, so only the mean of many is a prediction. A state's shares are as the DFT code divides it among the atoms, and another division would give other shares.", "zero_of_the_shifts": "The blank only adds HfO₂ to HfO₂, which should shift nothing, yet its vacuum step lies 0.26 ± 0.05 V from that of the stack with no layer, for an unknown cause. So the zero of these shifts is unsure by about that much, and those from the blank were mostly more negative than the measured ones.", "threshold_shift_of_all_cells_V": {"mean": -0.811, "standard_error": 0.077, "cells": 125, "mean_from_the_stack_with_no_layer": -0.545}, "r2SCAN": {"vacuum_step_hafnia_less_silica_eV": -0.664, "slab_gap_eV": 4.222, "highest_filled_state_shares": {"Si": 0.01, "O": 0.95, "Hf": 0.02, "Al": 0.02, "Na": 0.01}, "lowest_empty_state_shares": {"Si": 0.0, "O": 0.4, "Hf": 0.6, "Al": 0.0, "Na": 0.0}, "threshold_shift_V": -0.709, "largest_force_left_eV_per_angstrom": 0.104, "dopants": {"Al": {"effective_coordination_number": 4.3, "oxygen_bond_angstrom": 1.82, "share_of_its_oxygens_on_Si": 0.12, "share_of_its_oxygens_on_Hf": 0.88}, "Na": {"effective_coordination_number": 4.62, "oxygen_bond_angstrom": 2.467, "share_of_its_oxygens_on_Si": 0.45, "share_of_its_oxygens_on_Hf": 0.75}}, "Si_O_Si_bridges": 43, "oxygens_on_one_Si": 10, "O_O_bonds": 0}, "structure_from_the_learned_potentials": {"cell_angstrom": [10.5, 10.5, 28.0], "elements": "Si Si Si O Si O Si O O O O Si Si Si Si O O Si O Si Si O O Si O Si O O Si O O Si O Si O Si Si O Si Si Si O O O O O O O O Si O O O O Si O O O O O O O O O O O O O O O O O O Hf Hf O O O O O O O O O Hf O O O O O O O O Hf O O O Hf O Hf O O Hf O Hf Hf Hf O O O Hf O O Hf Hf O O Hf O O Hf Hf O O O Hf Hf O O Hf Hf O Hf O O O O Hf Hf O O Hf O O O Al Na Na Na O O O Na Al O O Al O O Al", "tags": "1011110001110111010111011010011010000100011100000101010010010000010101112111121121112221222121112212112211222222221122221121211112112121121212211111111111111111", "positions_angstrom": [[2.794, 7.487, 12.339], [4.583, 10.281, 6.127], [4.598, 6.305, 10.472], [0.644, 0.518, 11.268], [9.271, 7.533, 15.171], [8.403, 3.901, 10.043], [7.96, 3.932, 8.512], [3.571, 0.845, 5.369], [2.392, 4.998, 7.631], [3.849, 1.398, 13.868], [5.849, 6.98, 9.653], [8.736, 6.836, 12.249], [2.43, 1.911, 5.886], [5.198, 1.652, 12.979], [4.344, 3.308, 10.39], [2.804, 0.452, 9.718], [4.439, 0.126, 7.73], [1.887, 4.51, 11.783], [9.932, 1.533, 7.385], [9.27, 3.919, 11.407], [9.527, 0.851, 11.304], [4.357, 7.075, 11.857], [4.771, 2.489, 8.908], [1.676, 9.985, 10.492], [5.111, 4.748, 10.619], [3.667, 1.329, 8.531], [3.281, 6.453, 9.581], [2.744, 3.464, 5.458], [8.448, 7.494, 6.684], [8.503, 5.171, 12.174], [5.932, 0.215, 12.758], [3.612, 7.319, 6.414], [1.959, 6.152, 11.872], [7.721, 10.218, 5.945], [0.664, 5.128, 5.765], [2.115, 6.365, 8.462], [6.062, 6.389, 8.152], [9.229, 2.352, 11.919], [2.249, 4.91, 6.006], [8.604, 1.15, 8.239], [9.87, 1.815, 5.781], [2.781, 3.762, 10.567], [0.659, 9.059, 9.55], [9.388, 7.359, 10.758], [9.361, 3.34, 5.444], [0.924, 1.578, 5.316], [7.606, 2.42, 8.054], [9.434, 7.773, 7.962], [8.337, 8.736, 5.643], [10.253, 7.698, 9.397], [4.711, 6.505, 7.292], [4.828, 2.286, 11.515], [7.852, 10.403, 7.558], [9.576, 6.902, 13.659], [9.651, 4.77, 6.188], [9.295, 4.494, 7.76], [0.703, 6.408, 9.182], [6.132, 10.405, 5.6], [3.072, 6.178, 5.358], [2.428, 3.884, 13.15], [4.128, 8.732, 5.828], [7.008, 7.414, 7.378], [8.808, 6.131, 5.853], [6.715, 4.896, 8.142], [2.352, 7.602, 7.424], [2.81, 7.693, 13.909], [8.712, 0.802, 5.202], [2.354, 8.872, 11.511], [2.51, 1.845, 7.513], [8.928, 0.796, 9.77], [7.44, 7.771, 12.408], [0.344, 4.238, 11.345], [8.62, 1.754, 22.725], [3.16, 7.222, 18.669], [8.631, 0.118, 18.661], [0.057, 8.423, 15.494], [2.192, 9.14, 18.736], [8.59, 3.505, 20.77], [4.37, 10.37, 17.38], [1.625, 5.133, 15.626], [0.935, 8.74, 22.798], [2.12, 9.984, 15.992], [7.253, 5.073, 18.6], [4.256, 3.122, 16.873], [4.744, 5.242, 21.254], [8.623, 8.746, 22.734], [8.587, 10.493, 20.778], [7.944, 8.418, 15.065], [5.864, 3.496, 20.958], [3.374, 1.747, 22.737], [8.593, 7.004, 20.769], [4.582, 1.688, 19.191], [0.62, 6.999, 20.969], [3.362, 3.363, 18.646], [6.865, 10.145, 17.811], [6.736, 7.55, 17.778], [3.376, 8.737, 22.725], [7.334, 6.995, 22.351], [9.771, 3.518, 16.999], [10.0, 5.25, 21.256], [9.798, 5.28, 19.039], [4.375, 5.494, 14.974], [7.328, 3.5, 22.351], [3.341, 6.976, 20.777], [8.301, 6.8, 18.57], [3.968, 10.427, 15.313], [10.0, 8.745, 21.268], [3.334, 10.499, 20.78], [3.335, 3.487, 20.771], [3.374, 5.233, 22.731], [10.0, 1.748, 21.263], [0.933, 1.748, 22.793], [0.93, 5.248, 22.789], [7.331, 10.497, 22.359], [7.461, 9.719, 13.603], [9.496, 8.717, 18.909], [0.612, 3.498, 20.972], [2.085, 10.494, 22.368], [6.184, 8.743, 22.782], [0.613, 10.495, 20.985], [8.395, 3.481, 18.521], [0.394, 5.285, 17.136], [6.179, 5.246, 22.78], [2.218, 1.453, 18.546], [8.62, 5.254, 22.721], [2.952, 3.842, 15.08], [5.853, 1.5, 17.556], [6.206, 2.743, 13.699], [5.793, 0.89, 15.6], [2.083, 6.99, 22.361], [0.853, 9.06, 17.198], [1.676, 2.331, 15.692], [4.743, 1.747, 21.26], [4.626, 8.694, 19.21], [6.181, 1.753, 22.784], [9.843, 1.828, 19.141], [1.348, 6.996, 17.763], [4.752, 8.741, 21.258], [0.709, 2.051, 17.38], [5.859, 10.497, 20.974], [10.132, 0.241, 17.184], [2.084, 3.494, 22.359], [5.866, 6.992, 20.96], [4.048, 5.298, 18.992], [8.272, 0.803, 14.51], [3.3, 0.052, 18.903], [5.601, 5.356, 17.074], [0.175, 0.373, 14.594], [7.183, 8.928, 10.43], [7.201, 2.813, 16.617], [4.144, 7.522, 16.95], [9.203, 6.487, 16.51], [5.987, 5.041, 13.282], [4.03, 7.235, 15.137], [4.967, 8.789, 14.923], [7.332, 1.805, 18.946], [5.542, 8.826, 17.644], [1.567, 3.916, 18.112], [8.78, 10.176, 12.101], [7.1, 1.979, 15.047]]}, "structure_after_r2SCAN": {"cell_angstrom": [10.5, 10.5, 28.0], "elements": "Si Si Si O Si O Si O O O O Si Si Si Si O O Si O Si Si O O Si O Si O O Si O O Si O Si O Si Si O Si Si Si O O O O O O O O Si O O O O Si O O O O O O O O O O O O O O O O O O Hf Hf O O O O O O O O O Hf O O O O O O O O Hf O O O Hf O Hf O O Hf O Hf Hf Hf O O O Hf O O Hf Hf O O Hf O O Hf Hf O O O Hf Hf O O Hf Hf O Hf O O O O Hf Hf O O Hf O O O Al Na Na Na O O O Na Al O O Al O O Al", "tags": "1011110001110111010111011010011010000100011100000101010010010000010101112111121121112221222121112212112211222222221122221121211112112121121212211111111111111111", "positions_angstrom": [[2.857, 7.534, 12.305], [4.583, 10.281, 6.127], [4.614, 6.372, 10.423], [0.618, 0.478, 11.303], [9.625, 7.63, 14.955], [8.411, 3.919, 10.04], [7.96, 3.932, 8.512], [3.571, 0.845, 5.369], [2.392, 4.998, 7.631], [4.216, 1.708, 13.848], [5.867, 7.04, 9.624], [8.798, 6.852, 12.19], [2.43, 1.911, 5.886], [5.476, 1.781, 12.788], [4.344, 3.39, 10.302], [2.793, 0.466, 9.719], [4.439, 0.126, 7.73], [1.949, 4.564, 11.659], [9.932, 1.533, 7.385], [9.321, 3.913, 11.379], [9.489, 0.814, 11.305], [4.408, 7.177, 11.781], [4.771, 2.489, 8.908], [1.662, 9.997, 10.488], [5.12, 4.82, 10.546], [3.667, 1.329, 8.531], [3.285, 6.513, 9.561], [2.744, 3.464, 5.458], [8.448, 7.494, 6.684], [8.59, 5.175, 12.161], [6.011, 0.284, 12.516], [3.612, 7.319, 6.414], [2.008, 6.205, 11.845], [7.721, 10.218, 5.945], [0.664, 5.128, 5.765], [2.115, 6.365, 8.462], [6.062, 6.389, 8.152], [9.272, 2.351, 11.882], [2.249, 4.91, 6.006], [8.604, 1.15, 8.239], [9.87, 1.815, 5.781], [2.781, 3.854, 10.374], [0.678, 9.063, 9.529], [9.369, 7.372, 10.699], [9.361, 3.34, 5.444], [0.924, 1.578, 5.316], [7.606, 2.42, 8.054], [9.434, 7.773, 7.962], [8.337, 8.736, 5.643], [10.259, 7.714, 9.376], [4.711, 6.505, 7.292], [4.868, 2.414, 11.432], [7.852, 10.403, 7.558], [9.817, 6.973, 13.459], [9.651, 4.77, 6.188], [9.295, 4.494, 7.76], [0.704, 6.412, 9.176], [6.132, 10.405, 5.6], [3.072, 6.178, 5.358], [2.666, 3.896, 12.907], [4.128, 8.732, 5.828], [7.008, 7.414, 7.378], [8.808, 6.131, 5.853], [6.715, 4.896, 8.142], [2.352, 7.602, 7.424], [3.047, 7.759, 13.864], [8.712, 0.802, 5.202], [2.364, 8.913, 11.515], [2.51, 1.845, 7.513], [8.967, 0.828, 9.749], [7.457, 7.678, 12.464], [0.395, 4.253, 11.304], [9.112, 1.846, 22.349], [3.662, 7.302, 18.294], [9.099, 0.195, 18.293], [0.417, 8.534, 15.188], [2.667, 9.216, 18.377], [9.082, 3.597, 20.394], [4.828, 10.457, 16.979], [2.071, 5.139, 15.296], [1.428, 8.832, 22.422], [2.548, 10.032, 15.671], [7.73, 5.138, 18.25], [4.738, 3.141, 16.516], [5.236, 5.334, 20.879], [9.116, 8.838, 22.358], [9.079, 10.586, 20.402], [8.283, 8.491, 14.983], [6.356, 3.588, 20.582], [3.866, 1.839, 22.361], [9.085, 7.096, 20.393], [5.077, 1.754, 18.808], [1.112, 7.091, 20.593], [3.839, 3.436, 18.287], [7.332, 10.219, 17.437], [7.215, 7.639, 17.526], [3.868, 8.83, 22.349], [7.826, 7.088, 21.975], [10.231, 3.592, 16.654], [10.492, 5.342, 20.88], [10.282, 5.346, 18.703], [4.792, 5.544, 14.627], [7.821, 3.592, 21.975], [3.833, 7.068, 20.401], [8.778, 6.855, 18.252], [4.346, 10.477, 14.978], [10.492, 8.837, 20.892], [3.827, 10.591, 20.404], [3.828, 3.579, 20.395], [3.866, 5.325, 22.355], [10.493, 1.84, 20.887], [1.425, 1.84, 22.417], [1.423, 5.34, 22.413], [7.824, 10.59, 21.983], [7.462, 9.765, 13.672], [10.018, 8.803, 18.527], [1.104, 3.59, 20.596], [2.577, 10.586, 21.992], [6.677, 8.835, 22.406], [1.106, 10.587, 20.609], [8.873, 3.559, 18.181], [0.876, 5.342, 16.789], [6.671, 5.339, 22.404], [2.702, 1.529, 18.205], [9.113, 5.346, 22.346], [3.394, 3.807, 14.757], [6.325, 1.574, 17.159], [6.612, 2.815, 13.366], [6.33, 0.805, 15.165], [2.576, 7.082, 21.986], [1.277, 9.095, 16.899], [2.084, 2.374, 15.38], [5.236, 1.839, 20.885], [5.088, 8.825, 18.836], [6.674, 1.845, 22.408], [10.296, 1.909, 18.785], [1.864, 7.055, 17.396], [5.244, 8.834, 20.882], [1.166, 2.118, 17.068], [6.351, 10.589, 20.598], [10.598, 0.318, 16.848], [2.576, 3.586, 21.984], [6.358, 7.084, 20.584], [4.53, 5.383, 18.594], [8.678, 0.798, 14.242], [3.779, 0.124, 18.541], [6.1, 5.407, 16.684], [0.481, 0.324, 14.321], [7.019, 9.012, 10.617], [7.623, 2.891, 16.213], [4.68, 7.64, 16.579], [9.657, 6.557, 16.25], [6.329, 5.123, 12.971], [4.485, 7.283, 14.798], [5.427, 8.855, 14.457], [7.792, 1.881, 18.548], [6.041, 8.902, 17.312], [2.036, 3.98, 17.786], [8.675, 10.11, 11.974], [7.571, 2.056, 14.665]]}, "run_times": ["melt and quench of 2 cells with the learned potential PET-MAD, 64 runs (160 atoms): 2,497 to 6,176 s each on 4 vCPUs (AMD EPYC, Intel Xeon).", "r²SCAN relaxation, 125 runs (160 atoms): 102 to 936 s each on 16 vCPUs (AMD EPYC, Intel Xeon).", "HSE06 single point, 4 runs (160 atoms): 386 to 855 s each on 16 vCPUs (AMD EPYC, Intel Xeon)."]}